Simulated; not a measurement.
{"series": "added H (1/2 for each (1×1) cell), on bare bcc (110) faces of the class: metal", "what_changes": "the material, and with it the slab's cell and thickness", "about": "These values are gathered from the members' own records, and the series may have further members that aren't given here. A pair of members is compared in the methods that have both. The methods disagree on it if two put it in opposite orders, each by more than any stated margin, and it's otherwise too close to tell if one is within that margin. Signs are counted likewise. A percentage is null where the mean size is within the margin. Agreement between methods doesn't show that they're right.", "quantities": [{"quantity": "the mean energy of 1/2 H₂(g) → H(surface), in eV", "methods_and_checks": ["r²SCAN+rVV10, on the lowest structures that a search on learned potentials and DFT's relaxations found. A mean or a change counts from the starting surface. RPBE and rev-vdW-DF2 are single points on the r²SCAN+rVV10 structures and lattice, and of those only rev-vdW-DF2 has dispersion. The cell keeps the untreated lattice, so a modified layer can be strained. Energies have no zero-point, thermal or spin–orbit terms, and none is a barrier. Against measurements, r²SCAN+rVV10 overbound atoms on metals by a mean 12% of their bonds (28% for halogens), where RPBE erred by 5%, and its shifts of levels were off by 38%. Both missed our marks."], "members": [{"member": "bare Mo(110), at 7.2 per nm²", "note": "The added atoms lie on the surface, and break none of its back bonds.", "r²SCAN+rVV10": -0.84, "RPBE": -0.61, "rev-vdW-DF2": -0.73}, {"member": "bare Nb(110), at 6.5 per nm²", "note": "The added atoms lie on the surface, and break none of its back bonds.", "r²SCAN+rVV10": -1.1, "RPBE": -0.84, "rev-vdW-DF2": -0.96}, {"member": "bare W(110), at 7.1 per nm²", "note": "The added atoms lie on the surface, and break none of its back bonds.", "r²SCAN+rVV10": -0.86, "RPBE": -0.6, "rev-vdW-DF2": -0.72}], "agreement": {"margin": 0.03, "all methods": {"on_each_member's_sign": {"agree": 3, "disagree": 0}, "on_each_pair's_order": {"agree": 2, "disagree": 0, "too_close_to_tell": 1}}, "RPBE against r²SCAN+rVV10": {"on_each_member's_sign": {"agree": 3, "disagree": 0}, "on_each_pair's_order": {"agree": 2, "disagree": 0, "too_close_to_tell": 1}, "mean_difference": 0.25, "mean_absolute_difference_as_percent_of_the_mean_size": 26.8, "mean_absolute_difference_in_changes_between_members_as_percent_of_their_mean_size": 11.5}, "rev-vdW-DF2 against r²SCAN+rVV10": {"on_each_member's_sign": {"agree": 3, "disagree": 0}, "on_each_pair's_order": {"agree": 2, "disagree": 0, "too_close_to_tell": 1}, "mean_difference": 0.13, "mean_absolute_difference_as_percent_of_the_mean_size": 13.9, "mean_absolute_difference_in_changes_between_members_as_percent_of_their_mean_size": 11.5}}}, {"quantity": "the change of the work function, in eV", "methods_and_checks": ["r²SCAN+rVV10, on the lowest structures that a search on learned potentials and DFT's relaxations found. A mean or a change counts from the starting surface. RPBE and rev-vdW-DF2 are single points on the r²SCAN+rVV10 structures and lattice, and of those only rev-vdW-DF2 has dispersion. The cell keeps the untreated lattice, so a modified layer can be strained. Energies have no zero-point, thermal or spin–orbit terms, and none is a barrier. Against measurements, r²SCAN+rVV10 overbound atoms on metals by a mean 12% of their bonds (28% for halogens), where RPBE erred by 5%, and its shifts of levels were off by 38%. Both missed our marks."], "members": [{"member": "bare Mo(110), at 7.2 per nm²", "r²SCAN+rVV10": 0.06, "RPBE": 0.12, "rev-vdW-DF2": 0.1}, {"member": "bare Nb(110), at 6.5 per nm²", "r²SCAN+rVV10": -0.18, "RPBE": -0.12, "rev-vdW-DF2": -0.09}, {"member": "bare W(110), at 7.1 per nm²", "r²SCAN+rVV10": -0.22, "RPBE": -0.16, "rev-vdW-DF2": -0.15}], "agreement": {"margin": 0.03, "all methods": {"on_each_member's_sign": {"agree": 3, "disagree": 0}, "on_each_pair's_order": {"agree": 3, "disagree": 0}}, "RPBE against r²SCAN+rVV10": {"on_each_member's_sign": {"agree": 3, "disagree": 0}, "on_each_pair's_order": {"agree": 3, "disagree": 0}, "mean_difference": 0.06, "mean_absolute_difference_as_percent_of_the_mean_size": 39.1, "mean_absolute_difference_in_changes_between_members_as_percent_of_their_mean_size": 0.0}, "rev-vdW-DF2 against r²SCAN+rVV10": {"on_each_member's_sign": {"agree": 3, "disagree": 0}, "on_each_pair's_order": {"agree": 3, "disagree": 0}, "mean_difference": 0.0667, "mean_absolute_difference_as_percent_of_the_mean_size": 43.5, "mean_absolute_difference_in_changes_between_members_as_percent_of_their_mean_size": 17.9}}}]}